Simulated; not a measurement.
{"formula": "Na2CaUS4", "space_group": "I-4m2", "property": "altermagnetism and spin splitting", "method": {"name": "r²SCAN", "program": "dft", "known_error": "Its classing of a given order agreed with a second analysis for all 137 antiferromagnets in our tests, so it is as sure as the calculated order and structure."}, "notes": ["These values belong to the calculated collinear order, which may well not be the real one, and another order would have others.", "The values leave out spin–orbit coupling.", "The remaining notes are on the crystal's structure and ground state.", "A partly filled 5f shell has several states in r²SCAN, and a calculation can end in one that is up to 0.1 eV per atom above the lowest, with another gap and another ranking of the magnetic orders.", "The moments on uranium are the spins alone, without the orbital moment, which opposes the spin and is usually as large or larger. The real moments on uranium, and their order, may be quite different, or they may vanish.", "r²SCAN puts the filled 5f levels of uranium too high and the empty ones too low, so the real gap may be much wider than r²SCAN's.", "With spin–orbit coupling a gap in r²SCAN is usually too narrow, so it needn't be nearer the real one than the gap without.", "r²SCAN can choose the wrong magnetic order, or give one to a crystal that really has none."], "caution": "The crystal's structure or ground state is in some doubt; see the notes after the results.", "structure": {"cell": {"a": 5.624, "c": 11.626}, "sites": [["Na", "2a", 0, 0, 0], ["Na", "2c", 0, 0.5, 0.25], ["Ca", "2b", 0, 0, 0.5], ["U", "2d", 0, 0.5, 0.75], ["S", "4e", 0, 0, 0.257], ["S", "4f", 0, 0.5, 0.5233]], "relaxed_in": "r²SCAN", "starting_structure": "a calculated one from the Alexandria database"}, "values": {"is_altermagnet": false, "largest_spin_moment_within_a_sphere_μB": 1.92}, "ground_state": {"method": "r²SCAN", "program": "dft", "energy_above_hull_meV_per_atom": 29, "magnetic_order": "antiferromagnetic", "kind_of_order_is_decided_in_this_method": false}, "notes_on_the_results": {"notes": ["In the calculated order, spins are opposed in 1/4 of the U–U pairs at 5.62 Å and in 3/4 at 7.04 Å. The real crystal's pattern can be another.", "It isn't an altermagnet, since a translation takes one spin's atoms to the other's, which makes the two spins' bands the same at every k-point. None of the orders that were searched is one.", "The remaining notes are on the crystal's structure and ground state.", "The ground state's band edges weren't searched for again with spin–orbit coupling, so its gap with that may be too wide.", "Its orders lie further apart than couplings of spins could put them, mostly by their fillings of the 5f orbitals, so the order is in doubt."]}}